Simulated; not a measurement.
{"formula": "C4H12N2O10Se2V2", "space_group": "P2_1/c", "property": "electric field gradients and quadrupole couplings", "method": {"name": "r²SCAN+rVV10", "program": "dft", "known_error": "In our tests on 74 crystals, 83 quadrupole couplings of various elements lay typically 10% from the measured ones, and within 25% four times in five, though small ones can be far off."}, "notes": ["The gradients are for atoms at rest. Vzz is the tensor's principal value of largest size. A coupling is the size of eQVzz/h, for the isotope's tabulated quadrupole moment Q (Stone, IAEA, INDC(NDS)-0833, 2021). A site's number counts its element's sites in the structure's order.", "Our tests had no ²H, and no ¹⁴N in a molecule. Where water or a CH₃, NH₃ or NH₄ group turns, a measured coupling is an average, and can be far smaller.", "The remaining notes are on the crystal's structure and ground state.", "The gap in r²SCAN+rVV10 is typically 20 to 30% too narrow, by our tests."], "caution": "Some of these results are doubtful; see the notes after them.", "values": {"sites": {"N": {"Vzz_1e21_V_per_m2": -2.7, "asymmetry": 0.81, "isotope": "14N", "quadrupole_coupling_size_MHz": 1.34, "highest_NQR_line_MHz": 1.27}, "H1": {"Vzz_1e21_V_per_m2": 2.7, "asymmetry": 0.03, "isotope": "2H", "quadrupole_coupling_size_MHz": 0.187, "highest_NQR_line_MHz": 0.142}, "H2": {"Vzz_1e21_V_per_m2": 2.65, "asymmetry": 0.05, "isotope": "2H", "quadrupole_coupling_size_MHz": 0.183, "highest_NQR_line_MHz": 0.139}, "H3": {"Vzz_1e21_V_per_m2": 2.7, "asymmetry": 0.06, "isotope": "2H", "quadrupole_coupling_size_MHz": 0.187, "highest_NQR_line_MHz": 0.143}, "H4": {"Vzz_1e21_V_per_m2": 2.65, "asymmetry": 0.06, "isotope": "2H", "quadrupole_coupling_size_MHz": 0.183, "highest_NQR_line_MHz": 0.14}, "H5": {"Vzz_1e21_V_per_m2": 2.36, "asymmetry": 0.05, "isotope": "2H", "quadrupole_coupling_size_MHz": 0.163, "highest_NQR_line_MHz": 0.124}, "H6": {"Vzz_1e21_V_per_m2": 2.49, "asymmetry": 0.04, "isotope": "2H", "quadrupole_coupling_size_MHz": 0.172, "highest_NQR_line_MHz": 0.131}, "V": {"Vzz_1e21_V_per_m2": -6.77, "asymmetry": 0.54, "Vzz_axis": "at 34° to its shortest bond (to O)", "isotope": "51V", "quadrupole_coupling_size_MHz": 8.51, "highest_NQR_line_MHz": 1.77}, "C1": {"Vzz_1e21_V_per_m2": 3.64, "asymmetry": 0.34}, "C2": {"Vzz_1e21_V_per_m2": 3.7, "asymmetry": 0.41}, "O1": {"Vzz_1e21_V_per_m2": 3.96, "asymmetry": 0.08, "isotope": "17O", "quadrupole_coupling_size_MHz": 2.45, "highest_NQR_line_MHz": 0.734}, "O2": {"Vzz_1e21_V_per_m2": 13.4, "asymmetry": 0.3, "isotope": "17O", "quadrupole_coupling_size_MHz": 8.3, "highest_NQR_line_MHz": 2.45}, "O3": {"Vzz_1e21_V_per_m2": 13.6, "asymmetry": 0.3, "isotope": "17O", "quadrupole_coupling_size_MHz": 8.4, "highest_NQR_line_MHz": 2.48}, "O4": {"Vzz_1e21_V_per_m2": 13.7, "asymmetry": 0.26, "isotope": "17O", "quadrupole_coupling_size_MHz": 8.46, "highest_NQR_line_MHz": 2.5}, "O5": {"Vzz_1e21_V_per_m2": 3.3, "asymmetry": 0.42, "isotope": "17O", "quadrupole_coupling_size_MHz": 2.04, "highest_NQR_line_MHz": 0.593}, "Se": {"Vzz_1e21_V_per_m2": -36.7, "asymmetry": 0.26}}}, "structure": {"cell": {"a": 10.071, "b": 6.117, "c": 10.606, "beta": 116.2}, "sites": [["N", "4e", 0.1514, 0.0391, 0.0346], ["H", "4e", 0.0016, 0.1389, 0.8337], ["H", "4e", 0.0365, 0.1898, 0.5565], ["H", "4e", 0.1035, 0.6008, 0.3389], ["H", "4e", 0.1625, 0.1857, 0.2173], ["H", "4e", 0.2062, 0.6006, 0.5896], ["H", "4e", 0.2367, 0.1375, 0.0374], ["V", "4e", 0.3497, 0.5264, 0.9875], ["C", "4e", 0.044, 0.5154, 0.3881], ["C", "4e", 0.0787, 0.1553, 0.1106], ["O", "4e", 0.1723, 0.014, 0.4166], ["O", "4e", 0.3385, 0.693, 0.1648], ["O", "4e", 0.3568, 0.6745, 0.4243], ["O", "4e", 0.4034, 0.2244, 0.6159], ["O", "4e", 0.4106, 0.0876, 0.3804], ["Se", "4e", 0.4483, 0.5955, 0.327]], "relaxed_in": "r²SCAN+rVV10", "starting_structure": "a measured one from the Crystallography Open Database"}, "ground_state": {"method": "r²SCAN+rVV10", "program": "dft", "energy_above_hull_meV_per_atom": 232, "magnetic_order": "none"}, "notes_on_the_results": {"notes": ["By Löwdin's projections, V's d orbitals hold 3.25 electrons, and dxy + dx²−y² − (dxz + dyz)/2 − dz² is −0.23, with z along the axis of Vzz. These counts move charge from anions to cations, so they compare only between sites with like neighbours, and to about 0.03 electron. A positive imbalance makes Vzz more positive, but uneven p orbitals, which aren't counted, often outweigh it.", "Where the asymmetry is near 1, Vzz's sign and axis say little."]}, "run_times": {"this_property": ["r²SCAN+rVV10 single point with electric field gradients (64 atoms, 72 k-points): 35 s on 16 vCPUs (Intel Xeon).", "r²SCAN+rVV10 single point (64 atoms, 72 k-points): 53 s on 16 vCPUs (AMD EPYC).", "Together these used 23 vCPU-minutes."]}}